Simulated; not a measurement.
{"formula": "Ag3CrS4", "space_group": "Pmn2_1", "property": "electric field gradients and quadrupole couplings", "method": {"name": "r²SCAN", "program": "dft", "known_error": "In our tests on 74 crystals, none a known magnet or with a U, 83 quadrupole couplings lay typically 10% from the measured ones, but small ones can be far off, and in four salts with nearly degenerate d orbitals Fe's Mössbauer splittings were mostly 1.6 to 3 times too large."}, "notes": ["The gradients are for atoms at rest. Vzz is the tensor's principal value of largest size. A coupling is the size of eQVzz/h, for the isotope's tabulated quadrupole moment Q (Stone, IAEA, INDC(NDS)-0833, 2021). A site's number counts its element's sites in the structure's order.", "The gradients are those of the magnetic state, whose order, uneven filling of the orbitals or slight distortion can give a site a gradient or an asymmetry that the structure's symmetry forbids. Where it makes a site's atoms differ, the largest is given. An NQR line leaves out the hyperfine field of that order, which would split it.", "The remaining notes are on the crystal's structure and ground state.", "Without a U, r²SCAN can turn an insulating sulfide or selenide with moments into a metal, as r²SCAN did GaV₄S₈ in our tests, though most such metals had no gap in HSE06 either.", "r²SCAN can give a metal moments that are too large, or that the real one lacks, and can choose the wrong order."], "caution": "Some of these results are doubtful; see the notes after them.", "values": {"sites": {"Ag1": {"Vzz_1e21_V_per_m2": 3.2, "asymmetry": 0.43}, "Ag2": {"Vzz_1e21_V_per_m2": 4.32, "asymmetry": 0.66}, "Cr": {"Vzz_1e21_V_per_m2": -0.33, "asymmetry": 0.57, "isotope": "53Cr", "quadrupole_coupling_size_MHz": 1.21, "highest_NQR_line_MHz": 0.638}, "S1": {"Vzz_1e21_V_per_m2": -0.83, "asymmetry": 0.39, "Vzz_axis": "at 85° to its shortest bond (to Cr)", "isotope": "33S", "quadrupole_coupling_size_MHz": 1.39, "highest_NQR_line_MHz": 0.714}, "S2": {"Vzz_1e21_V_per_m2": 1.75, "asymmetry": 0.16, "Vzz_axis": "along c (towards a neighbouring Cr)", "isotope": "33S", "quadrupole_coupling_size_MHz": 2.94, "highest_NQR_line_MHz": 1.47}, "S3": {"Vzz_1e21_V_per_m2": -1.07, "asymmetry": 0.24, "Vzz_axis": "at 85° to its shortest bond (to Cr)", "isotope": "33S", "quadrupole_coupling_size_MHz": 1.79, "highest_NQR_line_MHz": 0.905}}}, "structure": {"cell": {"a": 7.636, "b": 6.824, "c": 6.668}, "sites": [["Ag", "2a", 0, 0.1458, 0], ["Ag", "4b", 0.249, 0.3223, 0.4944], ["Cr", "2a", 0, 0.8201, 0.515], ["S", "2a", 0, 0.1162, 0.6254], ["S", "2a", 0, 0.8227, 0.194], ["S", "4b", 0.2322, 0.6706, 0.6209]], "relaxed_in": "r²SCAN", "starting_structure": "a calculated one from the Open Quantum Materials Database"}, "ground_state": {"method": "r²SCAN", "program": "dft", "energy_above_hull_meV_per_atom": 119, "magnetic_order": "ferromagnetic"}, "notes_on_the_results": {"notes": ["At S1, a coarser mesh of k-points changes the gradient by 5%.", "By Löwdin's projections, S1's p orbital along the axis of Vzz holds 1.63 electrons, and the two across it 1.55 each on average; S2's p orbital along the axis of Vzz holds 1.49 electrons, and the two across it 1.62 each on average; S3's p orbital along the axis of Vzz holds 1.64 electrons, and the two across it 1.56 each on average. These counts move charge from anions to cations, so they compare only between sites with like neighbours, and to about 0.03 electron. In our tests an imbalance of under 0.2 electron followed the gradient poorly.", "At Ag1, Ag2 and Cr, a coarser mesh of k-points may change the gradient by up to a quarter, or by 0.04 × 10²¹ V/m² where it is small."]}, "run_times": {"this_property": ["r²SCAN single point with electric field gradients, 2 runs (16 atoms, spin-polarised): 76 s (256 k-points) and 2.4 min (560 k-points) on 16 vCPUs (AMD EPYC).", "r²SCAN single point (16 atoms, 256 k-points, spin-polarised): 89 s on 16 vCPUs (AMD EPYC).", "Together these used 83 vCPU-minutes."]}}